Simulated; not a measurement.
{"formula": "KTiHF6", "space_group": "P1", "property": "relaxed structure and formation energy", "method": {"name": "r²SCAN", "program": "dft", "known_error": "On oxides and halides in our tests, it missed measured formation enthalpies by 0.07 eV per atom and volumes by 1% on average. Its competing phases and elements may have used any of our builds. Put on one zero, their energies agreed within 0.13 meV per atom in nine of ten, but about one magnetic run in fifty ended in another state."}, "notes": ["A learned potential took the relaxation's first steps, and DFT finished it. No distortion of lower symmetry was looked for, except any that an order of spins or orbitals brings, so the crystal may be unstable against one.", "The hull is built from a list of measured and predicted phases of these elements, in the same method. Most of those were relaxed by a learned potential and then loosely by DFT, which in a few left the potential's cell as it was.", "In our tests the cohesive energies of 22 transition metals missed by 0.4 eV per atom on average, and a compound carries its elements' errors in proportion.", "A label such as F1 counts that element's sites, in the structure's order.", "The formation energy is relative to bcc K, ω-Ti (lower in r²SCAN than its usual form), H₂ molecules and F₂ molecules.", "The gap of a halide in r²SCAN is typically 25 to 35% too narrow, by our tests."], "structure": {"cell": {"a": 4.824, "b": 5.071, "c": 5.7, "alpha": 87.22, "beta": 69.37, "gamma": 84.46}, "sites": [["K", "1a", 0, 0, 0], ["Ti", "1a", 0.278, 0.5525, 0.4083], ["H", "1a", 0.7026, 0.8073, 0.5626], ["F", "1a", 0.0254, 0.4183, 0.6986], ["F", "1a", 0.0992, 0.4507, 0.2022], ["F", "1a", 0.4422, 0.7387, 0.6234], ["F", "1a", 0.4649, 0.7983, 0.1693], ["F", "1a", 0.5556, 0.2844, 0.348], ["F", "1a", 0.9199, 0.8658, 0.5091]], "relaxed_in": "r²SCAN", "before_relaxation": {"source": "a calculated one from the Alexandria database", "space_group": "P1", "cell": {"a": 4.938, "b": 5.303, "c": 5.846, "alpha": 86.67, "beta": 66.96, "gamma": 85.13}, "sites": [["K", "1a", 0, 0, 0], ["Ti", "1a", 0.272, 0.5361, 0.3963], ["H", "1a", 0.672, 0.7648, 0.5605], ["F", "1a", 0.0184, 0.3827, 0.679], ["F", "1a", 0.1423, 0.4201, 0.1738], ["F", "1a", 0.4158, 0.7179, 0.6246], ["F", "1a", 0.4585, 0.7933, 0.1704], ["F", "1a", 0.5724, 0.3004, 0.3361], ["F", "1a", 0.9027, 0.8151, 0.495]]}}, "values": {"formation_energy_eV_per_atom": -3.142, "energy_above_hull_meV_per_atom": 30, "cohesive_energy_eV_per_atom": 4.6, "band_gap_eV": 5.45, "gap_is_direct": true, "least_direct_gap_eV": 5.45, "density_g_per_cm3": 2.58, "volume_Å3_per_atom": 14.43, "magnetic_order": "none", "dimensions_of_bonding": 3, "is_polar": true, "nearest_neighbours_Å": {"H–F": 1.05, "Ti–F": 1.77, "K–F": 2.65}, "neighbours": {"K": "9 F at 2.65 to 3.07 Å [1 more F at 3.46 Å]", "Ti": "6 F at 1.77 to 2.17 Å [TiF₆ octahedron, uneven bonds, angles 79 to 102°]", "H": "2 F at 1.05 and 1.26 Å (179° apart)", "F1 and F5": "1 Ti at 1.77 to 1.82 Å and 1 K at 2.65 to 2.70 Å", "F2 and F4": "1 Ti at 1.80 to 1.85 Å and 2 K at 2.70 to 3.02 Å", "F3": "1 H at 1.26 Å, 1 Ti at 1.99 Å and 1 K at 2.72 Å", "F6": "1 H at 1.05 Å, 1 Ti at 2.17 Å and 2 K at 2.85 and 3.07 Å"}, "shortest_distances_of_other_pairs_Å": {"K–Ti": 3.67}, "lowest_mixture_of_other_formulas": [{"formula": "KTi2H2F11", "space_group": "P-1", "share_of_atoms": 0.444, "formation_energy_eV_per_atom": -3.133, "structure_is_from": "the Materials Project"}, {"formula": "K2TiH2F8", "space_group": "P2_1/c", "share_of_atoms": 0.361, "formation_energy_eV_per_atom": -2.963, "structure_is_by_analogy": true}, {"formula": "KTiF5", "space_group": "P2_12_12_1", "share_of_atoms": 0.194, "formation_energy_eV_per_atom": -3.588, "structure_is_by_analogy": true}], "energy_above_that_mixture_meV_per_atom": 19}, "notes_on_the_results": {"notes": ["The crystal lies 30 meV per atom above another structure of this formula, one from OQMD in space group C2/c. That structure has a formation energy of −3.171 eV per atom and 14.0 Å³ per atom, and is listed with 36 atoms in its primitive cell. On its own mesh of k-points, that structure's gap is 5.3 eV in r²SCAN.", "No moments survive from a start with parallel spins.", "The band gap is direct, at Γ. The conduction bands are as low at the zone-boundary point k = (0, 0.5, 0), to within 0.01 eV. Here k is in the reciprocal axes of the conventional cell."]}, "run_times": {"relaxation_and_ground_state": ["The learned potential PET-MAD, first guess at the structure, which DFT may not use (9 atoms): 22 s on 4 vCPUs (AMD EPYC).", "r²SCAN single point (9 atoms, 72 k-points, spin-polarised): 20 s on 4 vCPUs (Intel Xeon).", "r²SCAN single point (9 atoms, 336 k-points): 11 s on 16 vCPUs (Intel Xeon).", "r²SCAN relaxation (9 atoms, 72 k-points, 8 steps): 9 s on 16 vCPUs (Intel Xeon).", "r²SCAN single point with band energies (9 atoms, 72 k-points, bands at 259 k-points): 16 s on 16 vCPUs (Intel Xeon).", "r²SCAN single point with band energies (9 atoms, 72 k-points, bands at 29 k-points): 13 s on 4 vCPUs (Intel Xeon).", "Together these used 13 vCPU-minutes."]}}